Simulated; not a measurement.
{"formula": "FrGdGeS4", "space_group": "P2_12_12_1", "property": "electric field gradients and quadrupole couplings", "method": {"name": "r²SCAN+rVV10", "program": "dft", "known_error": "In our tests on 74 crystals, none a known magnet or with a U, 83 quadrupole couplings lay typically 10% from the measured ones, but small ones can be far off, and in four salts with nearly degenerate d orbitals Fe's Mössbauer splittings were mostly 1.6 to 3 times too large."}, "notes": ["The gradients are for atoms at rest. Vzz is the tensor's principal value of largest size. A coupling is the size of eQVzz/h, for the isotope's tabulated quadrupole moment Q (Stone, IAEA, INDC(NDS)-0833, 2021). A site's number counts its element's sites in the structure's order.", "Spin–orbit coupling is left out, which can move the gradients at and beside Gd. In our tests it moved some heavy elements' by next to nothing, and Bi's in Bi₂Se₃ by over half.", "The gradient at Gd is less sure than the known error says: in our tests on three metals, Gd's was 0.4 to 1.6 times the measured one.", "We haven't compared a gradient at Fr with measurement, so the known error doesn't cover it.", "The gradients are those of the magnetic state, whose order, uneven filling of the orbitals or slight distortion can give a site a gradient or an asymmetry that the structure's symmetry forbids. Where it makes a site's atoms differ, the largest is given. An NQR line leaves out the hyperfine field of that order, which would split it.", "The remaining notes are on the crystal's structure and ground state.", "Nearly all the compounds of Fr from which the hull is built are copies of like elements' compounds, so a missing competing phase is likelier than usual.", "The gap in r²SCAN+rVV10 is typically 20 to 30% too narrow, by our tests.", "r²SCAN+rVV10 can choose the wrong magnetic order, or give one to a crystal that really has none."], "caution": "Some of these results are doubtful; see the notes after them.", "structure": {"cell": {"a": 6.438, "b": 6.774, "c": 17.965}, "sites": [["Fr", "4a", -0.0015, 0.0093, 0.0306], ["Gd", "4a", 0.207, 0.0172, 0.7722], ["Ge", "4a", 0.2094, 0.5196, 0.167], ["S", "4a", 0.0623, 0.0149, 0.4058], ["S", "4a", 0.0594, 0.2428, 0.6475], ["S", "4a", 0.0982, 0.7508, 0.6558], ["S", "4a", 0.1017, 0.5825, 0.2813]], "relaxed_in": "r²SCAN+rVV10", "starting_structure": "a guess, made by putting other elements into another crystal's structure, with its cell estimated from like compounds, by learned potentials and a fit to DFT's volumes"}, "values": {"sites": {"Fr": {"Vzz_1e21_V_per_m2": 16.4, "asymmetry": 0.26}, "Gd": {"Vzz_1e21_V_per_m2": -7.66, "asymmetry": 0.62, "isotope": "155Gd", "quadrupole_coupling_size_MHz": 235, "highest_NQR_line_MHz": 125}, "Ge": {"Vzz_1e21_V_per_m2": -2.78, "asymmetry": 0.81, "isotope": "73Ge", "quadrupole_coupling_size_MHz": 13.2, "highest_NQR_line_MHz": 2.07}, "S1": {"Vzz_1e21_V_per_m2": 14.8, "asymmetry": 0.28, "Vzz_axis": "towards a neighbouring Ge", "isotope": "33S", "quadrupole_coupling_size_MHz": 24.8, "highest_NQR_line_MHz": 12.6}, "S2": {"Vzz_1e21_V_per_m2": 12.4, "asymmetry": 0.14, "Vzz_axis": "towards a neighbouring Ge", "isotope": "33S", "quadrupole_coupling_size_MHz": 20.8, "highest_NQR_line_MHz": 10.4}, "S3": {"Vzz_1e21_V_per_m2": 13.0, "asymmetry": 0.07, "Vzz_axis": "towards a neighbouring Ge", "isotope": "33S", "quadrupole_coupling_size_MHz": 21.9, "highest_NQR_line_MHz": 11.0}, "S4": {"Vzz_1e21_V_per_m2": 12.3, "asymmetry": 0.26, "Vzz_axis": "towards a neighbouring Ge", "isotope": "33S", "quadrupole_coupling_size_MHz": 20.7, "highest_NQR_line_MHz": 10.5}}}, "ground_state": {"method": "r²SCAN+rVV10", "program": "dft", "energy_above_hull_meV_per_atom": 0, "magnetic_order": "antiferromagnetic", "kind_of_order_is_decided_in_this_method": false}, "notes_on_the_results": {"notes": ["By Löwdin's projections, S1's p orbital along the axis of Vzz holds 1.33 electrons, and the two across it 1.75 each on average; S2's p orbital along the axis of Vzz holds 1.34 electrons, and the two across it 1.69 each on average; S3's p orbital along the axis of Vzz holds 1.33 electrons, and the two across it 1.69 each on average. These counts move charge from anions to cations, so they compare only between sites with like neighbours, and to about 0.03 electron. In our tests such counts followed large changes of a gradient, but not always those of about 10%.", "Where the asymmetry is near 1, Vzz's sign and axis say little.", "The remaining notes are on the crystal's structure and ground state.", "The magnetic order is undecided, since the lowest states are too close to rank with confidence.", "The gap depends on the order: in r²SCAN+rVV10 and on the same k-points, another state, with a net moment of 3.5 μB per formula unit, has a gap that is 0.07 eV narrower."]}, "run_times": {"this_property": ["r²SCAN+rVV10 single point with electric field gradients (28 atoms, 60 k-points, spin-polarised): 3.6 min on 16 vCPUs (Intel Xeon).", "r²SCAN+rVV10 single point (28 atoms, 60 k-points, spin-polarised): 5.1 min on 16 vCPUs (Intel Xeon).", "Together these used 2.3 vCPU-hours."]}}